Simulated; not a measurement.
{"film": "Mo", "face": "Mo(111)", "precursor": "Mo((CH3)3CN)2(N(CH3)2)2", "co_reactants": ["CH3OH"], "abbreviations": {"tmm": "trimethylenemethane, C4H6"}, "about": "A calculated cycle of thermal atomic layer deposition (ALD), in growth on one face of the film itself, so it says nothing of nucleation on another material. Its values are calculated, and use a measurement only where they say so. The precursor and the process may never have been tried, and volatility wasn't calculated. * marks an adsorbed species, (g) a gas and (s) a solid. Formulas show which atoms are joined, and no multiple bonds.", "caveat": "In rev-vdW-DF2's tests of this slab with Cl, CO and an adatom, a finer k-mesh than the energies' moved an energy of adsorption by up to 0.03 eV (1.5%), a wider cell (where the site was the same) by 0.010 eV (0.6%), and more held layers by 0.06 eV (3.7%), where the percentages are of those energies' mean size.", "series": ["Thermal ALD on Mo(111) with CH3OH, in which the metal's precursor changes", "Thermal ALD on Mo(111) from Mo((CH3)3CN)2(N(CH3)2)2, in which the co-reactant changes", "Thermal ALD from Mo((CH3)3CN)2(N(CH3)2)2 and CH3OH, in which the film or its face changes"], "conditions": "Mo((CH3)3CN)2(N(CH3)2)2 at 10 Pa for 2 s, then CH3OH at 100 Pa for 10 s, each followed by 5 s in vacuum.", "method": {"slab": "The slab was cut from the crystal at rev-vdW-DF2's lattice (a = 3.149 Å), and is 9.7 Å thick, with its lowest 50% of atoms held. In rev-vdW-DF2 its surface energy is 8% above that of the lowest face that was tried, (110).", "dft": "Plane-wave PAW DFT in our DFT code. Each adsorbed fragment and each step was calculated alone on a slab about 11 to 14 Å wide. Learned potentials proposed poses and paths, and rev-vdW-DF2 gave the structures and the adsorbates' harmonic vibrations. r²SCAN+rVV10, optB88-vdW and RPBE are single points on those. optB88-vdW is close kin to rev-vdW-DF2, so their agreement shows little. RPBE has no dispersion, and can leave a molecule unbound on those structures, which acts as a false barrier to its landing, so its kinetics means little for bulky precursors.", "network": "The steps were listed by rule: the loss of each ligand, the scissions of small fragments, chosen transfers of H and of ligands, and the ways to volatile products. A step outside that list may be faster. A metal complex or silane that any of our cycles doses is taken only in the pose in which it lands, even where a step makes it on the face. Some have a form that is lower by 0.2 to about 2 eV, so such a step can be far too slow. A larger ligand breaks down only by the one or two routes that a rough search with the learned potential PET-MAD found easiest, and takes H in one order. That choice matters: for one Ru precursor, adding other cycles' carbon fragments cut the growth 7 to 600 times, and the precursor's own deposition thousands of times.", "rates": "Harmonic transition-state theory, on the adsorbates' own modes less a saddle's lowest, with those under 50 cm⁻¹ raised to that, and ideal gases with their full entropy. There's no tunnelling, and equivalent paths count once. Diffusion and a molecule's landing in its adsorbed state are assumed to have no barrier. An atom joins or leaves a solid, with no barrier, as a bare adatom. On a flat face a lone one usually lies well above the solid, so the last ligand may leave more easily at a real step or island. A metal atom can also do so with one of the face's O, as at a kink, and in a further run with one halogen. Either can give etching, which may or may not be real. Where DFT's layers of a compound film's own elements, or of Al or Zn, gather into islands, atoms also pass straight between those and the solids, which can speed etching as well as growth, though a step's values are a lone adatom's. Other atoms first have to leave theirs.", "simulation": "Our own mean-field rate equations, with 15 sites a nm² and nothing fitted to measurements, ran from the clean face for up to 100 cycles. Residues can go on building up for thousands, so even a growth that isn't marked as still changing may later fall, or stop. By-products never return, one with a metal, Si or B but no C or H leaves no faster than its vapour pressure in that functional allows (where it isn't also a reactant, and the calculated solids and 100 Pa of O2 can make it up; RPBE's is often many powers of ten above the others', and can give false etching), and the face keeps its structure. In a cycle, residues stay on top and block the face, and a solid that their chemical potentials favour is only noted. The precursor was also run by itself, on the steps that all its cycles on this face share, and once more with its metal's carbides, nitrides, oxides and phosphides free to grow and one atomic layer of the film within reach. Any carbon of its own can also become graphite, with no barrier, in a third such run, and in no other. In those three its own O, and its N except on a nitride, are crowded as its other fragments are. No other solid has a surface of its own, so the model can miss the growth of an oxide that ends a real window. The cycles ended sooner only where they repeated exactly, or were very slow to integrate. Any others are marked as still changing if their deposit varied by over 5% plus 0.005 atoms a nm² in the last 30, unless they swing. A swing's mean can depend on the time steps. Bare foreign adatoms that are under 1e-20 a site name no solid, unless the face also holds islands of them, or bare carbon chains.", "crowding": "A fragment's binding weakens as in DFT's layers of it, or of one with the same two or more atoms other than H, and steeply beyond the densest, which a small cell can make too sharp for a large ligand. Any other, and NH3, is raised by the layer's spreading pressure times its van der Waals footprint, and if it's volatile by at most its binding. Any attraction in DFT's layers is left out, unless single atoms gather into islands. A gas with a calculated vapour pressure counts as volatile above 1e-4 Pa, a sharp switch that can itself start or stop the growth. Only this cycle's own layers lend their curves, so another cycle on this face may crowd the same fragment differently. A molecule that may lie on top of the layer takes almost no room, so one that evaporates slowly can pile up past a layer. A metal complex's saddle is raised as its reactants are, and any other by the mean of its two sides. There are no hydrogen bonds between unlike species, so NH3 and H2O are hindered too much. In 5678 of our rev-vdW-DF2 calculations of a fragment or a saddle in a layer of another, made after this rule was chosen, the mean rise was 0.52 eV, and 0.80 eV by this rule, whose mean error was 0.50 eV (77% of the rises' mean size). 40% of those layers were of O, CO, Cl or F, and 75% on pure metals. A full layer can jam, since a step's products need their whole size in it, which can give a false lack of growth. Growth can be very sensitive to those sizes: making one residue 7% smaller cut one cycle's a hundredfold, and giving fragments that differ only in H their own sizes, in place of one, moved some onsets by over 200 K, in several functionals alike. The model also assumes that H crowds only H, that bare metal atoms crowd only each other, that a co-reactant's own O, N, halogen, Si, B, Al or Zn species crowd only each other (but for O beside a halide or oxide precursor), and that all the rest crowd each other. In DFT's layers those groups do crowd each other. The assumption stands in for a real layer's defects and for reactions on top of it, so the groups' amounts can add up to more than a real face holds. One further run has a single group. Where a layer was calculated in two cells, and its lone fragment binds more strongly in the wider one than in the narrower, that gain is left out, as is any smaller repulsion."}, "checks_against_measurements": ["This model missed our pass mark against published processes (70% of each outcome right, and temperatures within 50 K, better than guessing their median and 75% in order). So did an earlier version, whose cases guided its changes. It ran at its own doses, on flat faces, and is fitted to no case, but wasn't built blind to any. Growth counted, self-limited or not, at any temperature that the paper tried, unless one foreign solid stayed favoured. The figures are rev-vdW-DF2's. Its new cases are too few for a pass. Of 6 processes that grew the metal, it grew it in 3, but all of those are just old cases with one more dose. In 6 that grew an oxide or a nitride, it grew no metal, but nothing else either. For 7 precursors, its temperatures of decomposition were a mean 219 K from the published ones (42% of the absolute temperature; +162 K with its sign), or 120 K (23%; +40 K) if their carbon can become graphite, against 85 K for guessing their median. Many of the published ones are only upper bounds, and one is disputed. On the old cases, which are no test of the changes, it grew the metal in 19 of the 24 that did (RPBE in 4, and rev-vdW-DF2 in 2 if every adsorbate crowds every other), and wrongly in 3 of the 11 that didn't. It was off by 78 K (16%; +58 K) in 18 lowest reported temperatures of growth, against 47 K for guessing, and by 267 K (50%; +255 K) in 8 of decomposition, or 126 K (24%; +37 K) with graphite, against 86 K. Temperatures outside 50 to 650 °C count as those ends, and without graphite 9 of the 15 precursors didn't decompose below 650 °C. Most of the processes that grew the metal burn the ligands of Ru, Rh or Ir, and none confirms the model's growth from a chloride, or of a silicide or an aluminide.", "The model also missed our pass mark on published processes for Co, Cu, Ni, Pt, W and four nitrides, with no silicide or aluminide among them. They were listed beforehand, but the model was then changed after runs on closely related cycles, and a few weren't calculated. In rev-vdW-DF2 it grew the metal in 13 of 15 that did (7 if every adsorbate crowds every other, and 4 in RPBE), though two of those were only a Cu precursor's own decomposition. The count stayed at 13 until more of nitrogen's steps were added, which made it 14, but that came after these results had been seen, so the gain is no test. It grew the metal in just 2 of 12 more that had been set aside as poorer tests. It grew a conducting nitride in 2 of 10 that did, and only from 450 °C. Of 28 that gave an oxide, another nitride or nothing, it wrongly grew the conductor in 11 (4 with that crowding), and nothing in 14. With O₂ or O₃ as the only co-reactant, all 12 processes of Co, Cu, Ni and W really gave oxides, but it gave the metal in 7. It was off by a mean 122 K (23% of the absolute temperature; +89 K with its sign) in 11 lowest reported temperatures of growth, most of all on the nitrides, against 79 K for guessing their median. In 11 temperatures of decomposition, many only bounds and none on Cu or Ni, it was off by 264 K (51%; +264 K), or 135 K (26%; +84 K) with graphite, against 66 K. Those figures count as 650 °C the 2 that didn't grow below that, and the 7 that didn't decompose (1 with graphite).", "Against the tabulated enthalpies of 26 whole reactions of 12 precursors (halides, carbonyls and RuO₄), for each molecule of precursor, the mean absolute error was 1.57 eV (47% of the mean size) in rev-vdW-DF2, 1.59 (47%) in r²SCAN+rVV10, 1.94 (57%) in optB88-vdW and 1.76 (52%) in RPBE. Every one was too far uphill in every method, so the methods' spread doesn't show this error. VASP repeated three of them in all but RPBE, and was a further 0.05 to 0.36 eV uphill (2% to 13% of the error). In rev-vdW-DF2, 93 differences between them of over 0.3 eV (5.1 on average) were 15% off, and 95% had the right sign. So rev-vdW-DF2 missed our pass mark (0.5 eV and 15%). For 3 that burn two precursors' ligands, the mean absolute error was 5.53 eV (8.9% of the mean size) in rev-vdW-DF2, 4.46 (7.1%) in r²SCAN+rVV10, 5.67 (9.1%) in optB88-vdW and 4.88 (7.8%) in RPBE. So rev-vdW-DF2 missed our pass mark (the same).", "Against 15 barriers of small molecules on Ru, Rh, Ir and NiAl, derived from measurements (three are those of functionals that match molecular beams, one of them RPBE), the mean absolute error was 0.41 eV (46% of the mean size) in rev-vdW-DF2, 0.50 (55%) in r²SCAN+rVV10, 0.35 (39%) in optB88-vdW and 0.16 (18%) in RPBE. On average rev-vdW-DF2 put the 7 from the gas 0.56 eV (77%) too low, the 5 splittings on the surface 0.29 eV (31%) too low and the 3 recombinations 0.28 eV (22%) too high. In rev-vdW-DF2, 29 differences between them of over 0.2 eV (0.87 on average) were 58% off, and 86% had the right sign. So rev-vdW-DF2 missed our pass mark (0.2 eV and 25%, with differences under 50% off and 85% right in sign). RPBE met it. Trends between faces are barely tested. No measured case had a halogen, a precursor or a large ligand, or was on Mo or a silicide.", "Against 9 binding energies of H, O and small molecules on Ru, Rh and Ir, derived from measurements, the mean absolute error was 0.33 eV (29% of the mean size) in rev-vdW-DF2, 0.49 (43%) in r²SCAN+rVV10, 0.33 (29%) in optB88-vdW and 0.29 (25%) in RPBE. In rev-vdW-DF2, all of them were too strong. RPBE's error is mostly that of NH₃ and two alkanes, which it binds too weakly or not at all. In rev-vdW-DF2, 7 differences between them of over 0.2 eV (0.61 on average) were 25% off, and 100% had the right sign. So rev-vdW-DF2 missed our pass mark (0.2 eV and 25%, with differences under 50% off and 85% right in sign). Trends between faces are barely tested. No measured case had a halogen, a precursor or a large ligand, or was on Mo or a compound."], "this_network": {"fragments": 100, "steps": {"with a saddle": 155, "with an estimated top": 1, "dropped, since a fragment of theirs falls apart by itself": 1}, "layers": 18}, "how_steps_are_given": "Each functional's list is the reaction energy and the barrier (electronic, in eV), and log10 of the rate constant per second at 200, 300 and 400 °C. All are for the bare face, and count from reactants that lie apart, so crowding changes them. A rate is the constant times each reactant's coverage, and a landing's is for one site at its dose's pressure. The bonds and the prefactor are rev-vdW-DF2's, and the prefactor goes with the electronic barrier at 300 °C. The lists of fastest steps rank only scissions, chosen transfers and desorption, and not additions or most other reverse steps, which may be faster.", "cycle": {"simulation": "rev-vdW-DF2's at 400 °C", "outcome": "no growth of Mo, with solid C favoured", "route": "A closed route for one unit of film, which doesn't run at any useful rate. It's pieced together from the commonest steps in any of that simulation's cycles, with a preference for taking up a co-reactant and for ordinary by-products.", "net": {"reaction": "Mo((CH3)3CN)2(N(CH3)2)2(g) + 7/2 CH3OH(g) → Mo(s) + 4 HN(CH3)2(g) + 7/2 CO(g) + 4 CH4(g)", "electronic energy, and free energy at 200, 300 and 400 °C with each gas at 1 bar, in eV": {"rev-vdW-DF2": [2.57, -2.78, -3.78, -4.77], "r²SCAN+rVV10": [2.72, -2.63, -3.63, -4.62], "optB88-vdW": [2.58, -2.77, -3.78, -4.76], "RPBE": [0.79, -4.56, -5.57, -6.55]}, "agreement": "The functionals agree on the sign at 300 °C, where they differ by up to 1.94 eV, or 46% of its mean size.", "by_other_methods": {"about": "Enthalpy at 298 K, partly from measurement. The gases and the solid's free atoms are in each method, in Gaussians, with rev-vdW-DF2's vibrations. The atoms condense by their elements' measured enthalpies of sublimation (CRC Handbook, 2000), and a compound forms from its elements in rev-vdW-DF2. It has no spin–orbit coupling, whose lowering of a heavy atom would put deposition further downhill. No rate or simulation uses it. Against the tabulated enthalpies of 12 reductions of gaseous halides and oxides by H₂, the mean absolute error was 0.46 eV (20% of the mean size) in ωB97M-V, 0.55 (23%) in ωB97M(2) and 0.35 (15%) in CCSD(T). So ωB97M-V missed our pass mark (0.5 eV and 15%). On the 26 reactions by which the slabs' methods were checked, the mean absolute error was 0.72 eV (21% of the mean size) in ωB97M-V, 0.85 (25%) in ωB97M(2) and 0.32 (9.4%) in CCSD(T). On the 3 that burn ligands, the mean absolute error was 1.68 eV (2.7% of the mean size) in ωB97M-V, 1.68 (2.7%) in ωB97M(2) and 0.32 (2.1%) in CCSD(T) (on the 1 that gave a value). No scored case had Rh or Ir.", "enthalpy_at_25_°C_eV": {"ωB97M-V": -0.38, "ωB97M(2)": 0.52}}}, "doses": [{"dose": "Mo((CH3)3CN)2(N(CH3)2)2", "sum": "Mo((CH3)3CN)2(N(CH3)2)2(g) → Mo(s) + 4 HN(CH3)2(g) + 2 C2* + 2 H*", "steps": [{"step": "Mo((CH3)3CN)2(N(CH3)2)2(g) → Mo((CH3)3CN)2(N(CH3)2)2*", "rev-vdW-DF2": [-4.77, 0.0, 3.7, 3.6, 3.6], "r²SCAN+rVV10": [-5.59, 0.0, 3.7, 3.6, 3.6], "optB88-vdW": [-4.68, 0.0, 3.7, 3.6, 3.6], "RPBE": [-0.34, 0.0, -3.6, -4.3, -4.7]}, {"step": "Mo((CH3)3CN)2(N(CH3)2)* → Mo((CH3)3CN)2* + N(CH3)2*", "rev-vdW-DF2": [-0.87, 0.11, 12.4, 12.6, 12.7], "r²SCAN+rVV10": [-1.09, 0.09, 12.6, 12.7, 12.8], "optB88-vdW": [-0.73, 0.13, 12.2, 12.4, 12.6], "RPBE": [-0.65, 0.05, 13.0, 13.1, 13.1], "bonds_at_the_saddle": "Mo–N 2.70 Å", "log10_prefactor": 13.5}, {"step": "Mo((CH3)3CN)2* → Mo(CH3C(CH2)(CH3)N)((CH3)3CN)* + H*", "rev-vdW-DF2": [-0.08, 0.75, 6.7, 7.8, 8.6], "r²SCAN+rVV10": [-0.1, 0.83, 5.9, 7.1, 8.0], "optB88-vdW": [-0.09, 0.82, 6.0, 7.2, 8.1], "RPBE": [-0.04, 0.85, 5.7, 7.0, 7.9], "bonds_at_the_saddle": "C–H 1.61 Å", "log10_prefactor": 14.4}, {"step": "Mo(CH3C(CH2)(CH3)N)((CH3)3CN)* → Mo((CH3)3CN)* + CH3C(CH2)(CH3)N*", "rev-vdW-DF2": [0.6, 1.22, 0.4, 2.6, 4.2], "r²SCAN+rVV10": [0.59, 1.28, -0.2, 2.1, 3.7], "optB88-vdW": [0.71, 1.26, 0.0, 2.3, 3.9], "RPBE": [0.78, 1.29, -0.3, 2.0, 3.6], "bonds_at_the_saddle": "Mo–N 3.15 Å", "log10_prefactor": 13.4}, {"step": "Mo((CH3)3CN)* → Mo(CH3C(CH2)(CH3)N)* + H*", "rev-vdW-DF2": [-0.09, 0.8, 5.7, 6.9, 7.8], "r²SCAN+rVV10": [-0.18, 0.87, 5.0, 6.3, 7.3], "optB88-vdW": [-0.02, 0.88, 4.9, 6.2, 7.2], "RPBE": [0.05, 0.91, 4.5, 6.0, 7.0], "bonds_at_the_saddle": "C–H 1.63 Å", "log10_prefactor": 14.0}, {"step": "Mo(CH3C(CH2)(CH3)N)* → Mo* + CH3C(CH2)(CH3)N*", "rev-vdW-DF2": [0.17, 0.8, 4.7, 6.2, 7.2], "r²SCAN+rVV10": [0.24, 0.92, 3.5, 5.2, 6.4], "optB88-vdW": [0.18, 0.75, 5.3, 6.7, 7.6], "RPBE": [0.41, 0.86, 4.2, 5.7, 6.8], "bonds_at_the_saddle": "Mo–N 2.99 Å", "log10_prefactor": 13.3}, {"step": "CH3C(CH2)(CH3)N* → CH3C(CH2)CH3* + N*", "times": "2", "rev-vdW-DF2": [-0.6, 0.42, 9.0, 9.8, 10.3], "r²SCAN+rVV10": [-0.61, 0.48, 8.4, 9.3, 9.9], "optB88-vdW": [-0.6, 0.4, 9.2, 10.0, 10.5], "RPBE": [-0.64, 0.36, 9.7, 10.4, 10.8], "bonds_at_the_saddle": "C–N 2.02 Å", "log10_prefactor": 13.5}, {"step": "CH3C(CH2)CH3* → CH3C(CH2)CH2* + H*", "times": "2", "rev-vdW-DF2": [-0.38, 0.21, 11.8, 12.0, 12.1], "r²SCAN+rVV10": [-0.46, 0.21, 11.7, 11.9, 12.1], "optB88-vdW": [-0.41, 0.24, 11.4, 11.7, 11.9], "RPBE": [-0.4, 0.21, 11.7, 11.9, 12.1], "bonds_at_the_saddle": "C–H 1.50 Å", "log10_prefactor": 13.8}, {"step": "CH3C(CH2)CH2* → tmm* + H*", "times": "2", "rev-vdW-DF2": [-0.43, 0.34, 10.1, 10.5, 10.8], "r²SCAN+rVV10": [-0.5, 0.36, 9.9, 10.4, 10.7], "optB88-vdW": [-0.43, 0.42, 9.3, 9.8, 10.2], "RPBE": [-0.39, 0.46, 8.9, 9.5, 10.0], "bonds_at_the_saddle": "C–H 1.51 Å", "log10_prefactor": 13.5}, {"step": "tmm* → CH2C(CH)CH2* + H*", "times": "2", "rev-vdW-DF2": [0.0, 0.87, 5.1, 6.4, 7.4], "r²SCAN+rVV10": [-0.05, 0.93, 4.4, 5.9, 7.0], "optB88-vdW": [0.08, 0.95, 4.1, 5.7, 6.8], "RPBE": [0.12, 1.02, 3.4, 5.1, 6.3], "bonds_at_the_saddle": "C–H 1.82 Å", "log10_prefactor": 14.1}, {"step": "CH2C(CH)CH2* → CH2C(C)CH2* + H*", "times": "2", "rev-vdW-DF2": [-0.5, 0.34, 10.8, 11.2, 11.4], "r²SCAN+rVV10": [-0.56, 0.32, 10.9, 11.3, 11.6], "optB88-vdW": [-0.43, 0.46, 9.4, 10.0, 10.5], "RPBE": [-0.4, 0.47, 9.4, 10.0, 10.5], "bonds_at_the_saddle": "C–H 1.35 Å", "log10_prefactor": 14.1}, {"step": "CH2C(C)CH2* → CH2C(C)CH* + H*", "times": "2", "rev-vdW-DF2": [-0.4, 0.49, 9.1, 9.8, 10.3], "r²SCAN+rVV10": [-0.52, 0.52, 8.7, 9.5, 10.1], "optB88-vdW": [-0.33, 0.54, 8.6, 9.4, 10.0], "RPBE": [-0.27, 0.53, 8.7, 9.5, 10.0], "bonds_at_the_saddle": "C–H 1.56 Å", "log10_prefactor": 14.1}, {"step": "CH2C(C)CH* → CHC(C)CH* + H*", "times": "2", "rev-vdW-DF2": [-0.18, 0.77, 6.0, 7.2, 8.0], "r²SCAN+rVV10": [-0.2, 0.83, 5.3, 6.6, 7.6], "optB88-vdW": [-0.12, 0.88, 4.8, 6.3, 7.2], "RPBE": [-0.14, 0.85, 5.2, 6.5, 7.5], "bonds_at_the_saddle": "C–H 1.57 Å", "log10_prefactor": 14.0}, {"step": "CHC(C)CH* → CHCC* + CH*", "times": "2", "rev-vdW-DF2": [-0.22, 0.77, 5.7, 7.1, 8.0], "r²SCAN+rVV10": [-0.29, 0.79, 5.5, 6.9, 7.9], "optB88-vdW": [-0.2, 0.79, 5.5, 6.9, 7.9], "RPBE": [-0.17, 0.78, 5.6, 7.0, 8.0], "bonds_at_the_saddle": "C–C 2.07 Å", "log10_prefactor": 13.8}, {"step": "CHCC* → CCC* + H*", "times": "2", "rev-vdW-DF2": [0.58, 1.24, 0.6, 2.7, 4.2], "r²SCAN+rVV10": [0.55, 1.25, 0.6, 2.7, 4.2], "optB88-vdW": [0.56, 1.3, -0.1, 2.2, 3.7], "RPBE": [0.61, 1.38, -0.8, 1.5, 3.2], "bonds_at_the_saddle": "C–H 1.56 Å", "log10_prefactor": 13.6}, {"step": "Mo((CH3)3CN)2(N(CH3)2)2* + H* → Mo((CH3)3CN)2(N(CH3)2)* + HN(CH3)2*", "note": "Its top isn't a converged saddle, but is held where a learned potential's was.", "rev-vdW-DF2": [-1.17, 0.0, 13.0, 13.1, 13.1], "r²SCAN+rVV10": [-1.02, 0.0, 13.0, 13.1, 13.1], "optB88-vdW": [-1.26, 0.08, 12.5, 12.6, 12.6], "RPBE": [-2.31, 0.0, 13.0, 13.1, 13.1], "log10_prefactor": 13.1}, {"step": "CCC* → C2* + C*", "times": "2", "rev-vdW-DF2": [-1.1, 0.71, 5.5, 6.8, 7.7], "r²SCAN+rVV10": [-1.14, 0.76, 5.0, 6.4, 7.4], "optB88-vdW": [-1.02, 0.68, 5.9, 7.1, 8.0], "RPBE": [-1.04, 0.64, 6.3, 7.4, 8.2], "bonds_at_the_saddle": "C–C 1.97 Å", "log10_prefactor": 13.1}, {"step": "C* + N* → CN*", "times": "2", "rev-vdW-DF2": [0.18, 0.96, 3.0, 4.8, 6.1], "r²SCAN+rVV10": [0.16, 1.02, 2.4, 4.3, 5.6], "optB88-vdW": [0.2, 0.99, 2.7, 4.5, 5.8], "RPBE": [0.17, 0.96, 3.0, 4.8, 6.0], "bonds_at_the_saddle": "C–N 1.98 Å", "log10_prefactor": 13.2}, {"step": "CN* + CH* → CHNC*", "times": "2", "rev-vdW-DF2": [0.98, 1.64, -4.9, -1.8, 0.4], "r²SCAN+rVV10": [1.08, 1.71, -5.6, -2.4, -0.1], "optB88-vdW": [0.92, 1.62, -4.7, -1.6, 0.5], "RPBE": [0.73, 1.56, -4.0, -1.1, 1.0], "bonds_at_the_saddle": "N–C 1.79 Å", "log10_prefactor": 12.6}, {"step": "CHNC* + H* → CH2NC*", "times": "2", "rev-vdW-DF2": [0.32, 0.71, 5.3, 6.6, 7.5], "r²SCAN+rVV10": [0.38, 0.77, 4.7, 6.1, 7.1], "optB88-vdW": [0.3, 0.73, 5.0, 6.4, 7.3], "RPBE": [0.4, 0.75, 4.8, 6.2, 7.2], "bonds_at_the_saddle": "C–H 1.51 Å", "log10_prefactor": 12.8}, {"step": "CH2NC* + H* → CH3NC*", "times": "2", "rev-vdW-DF2": [0.07, 0.77, 4.5, 5.9, 7.0], "r²SCAN+rVV10": [0.15, 0.83, 3.8, 5.4, 6.5], "optB88-vdW": [0.03, 0.81, 4.0, 5.6, 6.6], "RPBE": [-0.06, 0.79, 4.3, 5.7, 6.8], "bonds_at_the_saddle": "C–H 1.49 Å", "log10_prefactor": 12.7}, {"step": "CH3NC* + H* → CH3NCH*", "times": "2", "rev-vdW-DF2": [0.39, 0.71, 5.3, 6.6, 7.5], "r²SCAN+rVV10": [0.42, 0.76, 4.8, 6.2, 7.2], "optB88-vdW": [0.38, 0.76, 4.8, 6.2, 7.2], "RPBE": [0.42, 0.76, 4.8, 6.2, 7.2], "bonds_at_the_saddle": "C–H 1.44 Å", "log10_prefactor": 12.8}, {"step": "CH3NCH* + H* → CH3NCH2*", "times": "2", "rev-vdW-DF2": [0.12, 0.63, 5.6, 6.8, 7.7], "r²SCAN+rVV10": [0.21, 0.72, 4.6, 6.0, 7.0], "optB88-vdW": [0.04, 0.59, 6.0, 7.2, 8.0], "RPBE": [-0.03, 0.46, 7.4, 8.3, 9.0], "bonds_at_the_saddle": "C–H 1.62 Å", "log10_prefactor": 12.3}, {"step": "CH3NCH2* + H* → N(CH3)2*", "times": "2", "rev-vdW-DF2": [0.3, 0.91, 2.8, 4.5, 5.8], "r²SCAN+rVV10": [0.33, 1.0, 1.9, 3.8, 5.1], "optB88-vdW": [0.26, 0.93, 2.5, 4.3, 5.6], "RPBE": [0.24, 0.88, 3.1, 4.8, 6.0], "bonds_at_the_saddle": "C–H 1.55 Å", "log10_prefactor": 12.5}, {"step": "N(CH3)2* + H* → HN(CH3)2*", "times": "3", "rev-vdW-DF2": [0.61, 1.37, -1.0, 1.6, 3.4], "r²SCAN+rVV10": [0.76, 1.59, -3.3, -0.3, 1.8], "optB88-vdW": [0.59, 1.38, -1.1, 1.5, 3.3], "RPBE": [0.26, 1.08, 2.1, 4.1, 5.6], "bonds_at_the_saddle": "N–H 1.43 Å", "log10_prefactor": 13.6}, {"step": "HN(CH3)2* → HN(CH3)2(g)", "times": "4", "rev-vdW-DF2": [1.31, 1.31, 3.2, 5.4, 6.9], "r²SCAN+rVV10": [1.45, 1.45, 1.7, 4.2, 5.9], "optB88-vdW": [1.36, 1.36, 2.7, 5.0, 6.6], "RPBE": [0.62, 0.62, 10.6, 11.5, 12.1], "log10_prefactor": 16.9}, {"step": "Mo* → Mo(s)", "reaction_energy_eV": {"rev-vdW-DF2": -0.21, "r²SCAN+rVV10": -0.24, "optB88-vdW": -0.19, "RPBE": -0.17}}]}, {"dose": "CH3OH", "sum": "7/2 CH3OH(g) + 2 C2* + 2 H* → 7/2 CO(g) + 4 CH4(g)", "steps": [{"step": "CH3OH(g) → CH3OH*", "times": "7/2", "rev-vdW-DF2": [-0.91, 0.0, 5.2, 5.1, 5.1], "r²SCAN+rVV10": [-1.03, 0.0, 5.2, 5.1, 5.1], "optB88-vdW": [-0.93, 0.0, 5.2, 5.1, 5.1], "RPBE": [-0.39, 0.0, 5.2, 5.1, 4.9]}, {"step": "CH3OH* → CH3O* + H*", "times": "7/2", "rev-vdW-DF2": [-1.11, 0.43, 10.4, 10.8, 11.2], "r²SCAN+rVV10": [-1.26, 0.49, 9.7, 10.3, 10.7], "optB88-vdW": [-1.16, 0.43, 10.3, 10.8, 11.1], "RPBE": [-0.92, 0.54, 9.2, 9.9, 10.4], "bonds_at_the_saddle": "O–H 1.31 Å", "log10_prefactor": 14.6}, {"step": "CH3O* → CH3* + O*", "times": "4", "rev-vdW-DF2": [-1.02, 1.23, 0.7, 2.8, 4.3], "r²SCAN+rVV10": [-1.13, 1.37, -0.8, 1.6, 3.3], "optB88-vdW": [-0.97, 1.27, 0.3, 2.5, 4.0], "RPBE": [-0.76, 1.34, -0.5, 1.8, 3.5], "bonds_at_the_saddle": "C–O 1.93 Å", "log10_prefactor": 13.6}, {"step": "C2* + O* → CCO*", "times": "2", "rev-vdW-DF2": [1.1, 1.76, -5.7, -2.5, -0.2], "r²SCAN+rVV10": [1.18, 1.82, -6.4, -3.0, -0.7], "optB88-vdW": [1.12, 1.76, -5.7, -2.5, -0.2], "RPBE": [0.87, 1.62, -4.3, -1.2, 0.9], "bonds_at_the_saddle": "C–O 1.70 Å", "log10_prefactor": 13.0}, {"step": "CCO* → CO* + C*", "times": "2", "rev-vdW-DF2": [0.58, 0.72, 5.8, 7.1, 8.0], "r²SCAN+rVV10": [0.63, 0.75, 5.5, 6.9, 7.8], "optB88-vdW": [0.54, 0.69, 6.2, 7.4, 8.3], "RPBE": [0.52, 0.65, 6.6, 7.7, 8.6], "bonds_at_the_saddle": "C–C 2.15 Å", "log10_prefactor": 13.5}, {"step": "CH3* + H* → CH4*", "times": "4", "rev-vdW-DF2": [0.36, 1.0, 3.0, 5.0, 6.3], "r²SCAN+rVV10": [0.49, 1.17, 1.3, 3.5, 5.1], "optB88-vdW": [0.31, 1.01, 3.0, 4.9, 6.3], "RPBE": [0.09, 0.86, 4.6, 6.2, 7.4], "bonds_at_the_saddle": "C–H 1.59 Å", "log10_prefactor": 13.8}, {"step": "CH4* → CH4(g)", "times": "4", "rev-vdW-DF2": [0.18, 0.18, 11.3, 11.5, 11.6], "r²SCAN+rVV10": [0.27, 0.27, 10.4, 10.7, 10.9], "optB88-vdW": [0.2, 0.2, 11.1, 11.3, 11.4], "RPBE": [-0.12, 0.0, 13.0, 13.1, 13.1], "log10_prefactor": 13.1}, {"step": "C* + O* → CO*", "times": "2", "rev-vdW-DF2": [0.9, 1.55, -2.9, -0.1, 1.9], "r²SCAN+rVV10": [0.99, 1.65, -4.0, -1.0, 1.2], "optB88-vdW": [0.9, 1.55, -3.0, -0.1, 1.9], "RPBE": [0.62, 1.44, -1.8, 0.8, 2.7], "bonds_at_the_saddle": "C–O 1.76 Å", "log10_prefactor": 13.5}, {"step": "CO* + H* → HCO*", "times": "1/2", "rev-vdW-DF2": [0.59, 0.68, 5.5, 6.7, 7.6], "r²SCAN+rVV10": [0.62, 0.72, 5.1, 6.4, 7.4], "optB88-vdW": [0.56, 0.71, 5.2, 6.5, 7.5], "RPBE": [0.56, 0.67, 5.6, 6.8, 7.7], "bonds_at_the_saddle": "C–H 1.41 Å", "log10_prefactor": 12.8}, {"step": "HCO* + H* → HCHO*", "times": "1/2", "rev-vdW-DF2": [-0.05, 0.5, 7.3, 8.3, 9.0], "r²SCAN+rVV10": [0.0, 0.57, 6.6, 7.7, 8.5], "optB88-vdW": [-0.11, 0.5, 7.4, 8.4, 9.0], "RPBE": [-0.05, 0.53, 7.0, 8.1, 8.8], "bonds_at_the_saddle": "C–H 1.63 Å", "log10_prefactor": 12.7}, {"step": "HCHO* + H* → CH3O*", "times": "1/2", "rev-vdW-DF2": [0.14, 0.78, 4.6, 6.0, 7.0], "r²SCAN+rVV10": [0.19, 0.86, 3.7, 5.3, 6.4], "optB88-vdW": [0.09, 0.83, 4.0, 5.6, 6.7], "RPBE": [0.02, 0.83, 4.0, 5.6, 6.6], "bonds_at_the_saddle": "C–H 1.58 Å", "log10_prefactor": 12.9}, {"step": "CO* → CO(g)", "times": "7/2", "rev-vdW-DF2": [2.03, 2.03, -5.0, -1.3, 1.3], "r²SCAN+rVV10": [2.18, 2.18, -6.6, -2.6, 0.1], "optB88-vdW": [1.92, 1.92, -3.8, -0.3, 2.1], "RPBE": [1.42, 1.42, 1.5, 4.0, 5.8], "log10_prefactor": 16.6}]}]}, "competing_reactions": {"fastest_steps_of_each_reactant_and_ligand": {"Mo((CH3)3CN)2(N(CH3)2)2*": [{"step": "Mo((CH3)3CN)2(N(CH3)2)2* + H* → Mo((CH3)3CN)2(N(CH3)2)* + HN(CH3)2*", "values": "as above"}, {"step": "Mo((CH3)3CN)2(N(CH3)2)2* → Mo((CH3)3CN)2(CH3NCH2)(N(CH3)2)* + H*", "rev-vdW-DF2": [-0.84, 0.12, 12.4, 12.5, 12.5], "r²SCAN+rVV10": [-0.9, 0.13, 12.3, 12.4, 12.5], "optB88-vdW": [-0.79, 0.18, 11.8, 12.0, 12.1], "RPBE": [-0.71, 0.14, 12.2, 12.3, 12.4], "bonds_at_the_saddle": "C–H 1.47 Å", "log10_prefactor": 13.5}, {"step": "Mo((CH3)3CN)2(N(CH3)2)2* → Mo((CH3)3CN)(N(CH3)2)2* + (CH3)3CN*", "rev-vdW-DF2": [-1.7, 0.15, 10.8, 11.2, 11.5], "r²SCAN+rVV10": [-1.6, 0.2, 10.3, 10.8, 11.1], "optB88-vdW": [-1.74, 0.09, 11.5, 11.8, 11.9], "RPBE": [-2.6, 0.02, 12.3, 12.4, 12.5], "bonds_at_the_saddle": "Mo–N 2.60 Å", "log10_prefactor": 12.5}, {"step": "Mo((CH3)3CN)2(N(CH3)2)2* → Mo((CH3)3CN)2(N(CH3)2)2(g)", "rev-vdW-DF2": [4.77, 4.77, -26.9, -17.9, -11.7], "r²SCAN+rVV10": [5.59, 5.59, -35.5, -25.1, -17.8], "optB88-vdW": [4.68, 4.68, -25.9, -17.2, -11.1], "RPBE": [0.34, 0.34, 13.0, 13.1, 13.1], "log10_prefactor": 24.0}], "CH3OH*": [{"step": "CH3OH* → CH3O* + H*", "values": "as above"}, {"step": "N(CH3)2* + CH3OH* → HN(CH3)2* + CH3O*", "rev-vdW-DF2": [-0.5, 0.28, 9.5, 10.0, 10.4], "r²SCAN+rVV10": [-0.49, 0.4, 8.3, 9.0, 9.5], "optB88-vdW": [-0.57, 0.2, 10.3, 10.7, 11.0], "RPBE": [-0.67, 0.08, 11.6, 11.8, 11.9], "bonds_at_the_saddle": "O–H 1.05 Å, N–H 1.69 Å", "log10_prefactor": 12.5}, {"step": "CH3OH* → CH3OH(g)", "rev-vdW-DF2": [0.91, 0.91, 6.9, 8.4, 9.4], "r²SCAN+rVV10": [1.03, 1.03, 5.5, 7.3, 8.5], "optB88-vdW": [0.93, 0.93, 6.6, 8.2, 9.2], "RPBE": [0.39, 0.39, 12.4, 12.9, 13.1], "log10_prefactor": 16.3}], "(CH3)3CN*": [{"step": "(CH3)3CN* → CH3C(CH2)(CH3)N* + H*", "rev-vdW-DF2": [-0.18, 0.64, 7.3, 8.2, 8.8], "r²SCAN+rVV10": [-0.28, 0.65, 7.2, 8.1, 8.7], "optB88-vdW": [-0.11, 0.73, 6.3, 7.4, 8.1], "RPBE": [-0.01, 0.81, 5.5, 6.7, 7.6], "bonds_at_the_saddle": "C–H 1.54 Å", "log10_prefactor": 13.8}], "N(CH3)2*": [{"step": "N(CH3)2* + CH3OH* → HN(CH3)2* + CH3O*", "values": "as above"}, {"step": "N(CH3)2* → CH3NCH2* + H*", "rev-vdW-DF2": [-0.3, 0.61, 7.2, 8.2, 8.8], "r²SCAN+rVV10": [-0.33, 0.66, 6.7, 7.7, 8.5], "optB88-vdW": [-0.26, 0.68, 6.5, 7.6, 8.4], "RPBE": [-0.24, 0.64, 6.9, 7.9, 8.6], "bonds_at_the_saddle": "C–H 1.55 Å", "log10_prefactor": 13.6}]}, "the_precursor_alone": {"about": "One dose and purge of the precursor on the clean face at 400 °C, in rev-vdW-DF2's simulation.", "gases_given_off_less_taken_up_per_nm2": {"H2(g)": 19, "N2(g)": 5.0, "CH3C(CH2)CH3(g)": 4.9, "Mo((CH3)3CN)2(N(CH3)2)2(g)": -2.6, "CH3NCH2(g)": 0.34, "HN(CH3)2(g)": 0.081}, "left_on_each_nm2": {"C2*": 5.6, "Mo*": 0.97, "N*": 0.21, "C*": 0.059}, "one_of_its_routes": "Mo((CH3)3CN)2(N(CH3)2)2(g) → Mo(s) + 2 CH3C(CH2)CH3(g) + 7 H2(g) + 2 N2(g) + 2 C2*", "steps": [{"step": "Mo((CH3)3CN)2(N(CH3)2)2(g) → Mo((CH3)3CN)2(N(CH3)2)2*", "values": "as above"}, {"step": "Mo((CH3)3CN)2(N(CH3)2)2* → Mo((CH3)3CN)2(CH3NCH2)(N(CH3)2)* + H*", "values": "as above"}, {"step": "Mo((CH3)3CN)2(CH3NCH2)(N(CH3)2)* → Mo((CH3)3CN)2(N(CH3)2)* + CH3NCH2*", "rev-vdW-DF2": [-1.24, 0.16, 10.7, 11.0, 11.2], "r²SCAN+rVV10": [-1.22, 0.13, 11.0, 11.2, 11.4], "optB88-vdW": [-1.33, 0.16, 10.7, 11.0, 11.2], "RPBE": [-2.09, 0.05, 11.9, 12.0, 12.1], "bonds_at_the_saddle": "Mo–N 2.81 Å", "log10_prefactor": 12.4}, {"step": "Mo((CH3)3CN)2(N(CH3)2)* → Mo((CH3)3CN)2* + N(CH3)2*", "values": "as above"}, {"step": "Mo((CH3)3CN)2* → Mo(CH3C(CH2)(CH3)N)((CH3)3CN)* + H*", "values": "as above"}, {"step": "Mo(CH3C(CH2)(CH3)N)((CH3)3CN)* → Mo((CH3)3CN)* + CH3C(CH2)(CH3)N*", "values": "as above"}, {"step": "Mo((CH3)3CN)* → Mo(CH3C(CH2)(CH3)N)* + H*", "values": "as above"}, {"step": "Mo(CH3C(CH2)(CH3)N)* → Mo* + CH3C(CH2)(CH3)N*", "values": "as above"}, {"step": "CH3C(CH2)(CH3)N* → CH3C(CH2)CH3* + N*", "times": "2", "values": "as above"}, {"step": "CH3C(CH2)CH3* → CH3C(CH2)CH3(g)", "times": "2", "rev-vdW-DF2": [1.38, 1.38, 2.6, 5.2, 7.0], "r²SCAN+rVV10": [1.63, 1.63, -0.1, 3.0, 5.1], "optB88-vdW": [1.32, 1.32, 3.3, 5.7, 7.4], "RPBE": [0.14, 0.14, 13.0, 13.1, 13.1], "log10_prefactor": 17.3}, {"step": "N(CH3)2* → CH3NCH2* + H*", "values": "as above"}, {"step": "CH3NCH2* → CH3NCH* + H*", "times": "2", "rev-vdW-DF2": [-0.12, 0.51, 9.1, 9.9, 10.4], "r²SCAN+rVV10": [-0.21, 0.52, 9.0, 9.8, 10.3], "optB88-vdW": [-0.04, 0.55, 8.7, 9.5, 10.1], "RPBE": [0.03, 0.49, 9.3, 10.1, 10.5], "bonds_at_the_saddle": "C–H 1.62 Å", "log10_prefactor": 14.3}, {"step": "CH3NCH* → CH3NC* + H*", "times": "2", "rev-vdW-DF2": [-0.39, 0.32, 10.4, 10.8, 11.1], "r²SCAN+rVV10": [-0.42, 0.34, 10.2, 10.7, 11.0], "optB88-vdW": [-0.38, 0.37, 9.9, 10.4, 10.8], "RPBE": [-0.42, 0.34, 10.2, 10.7, 11.0], "bonds_at_the_saddle": "C–H 1.44 Å", "log10_prefactor": 13.7}, {"step": "CH3NC* → CH2NC* + H*", "times": "2", "rev-vdW-DF2": [-0.07, 0.69, 6.4, 7.5, 8.2], "r²SCAN+rVV10": [-0.15, 0.68, 6.6, 7.6, 8.3], "optB88-vdW": [-0.03, 0.78, 5.5, 6.7, 7.6], "RPBE": [0.06, 0.85, 4.8, 6.1, 7.1], "bonds_at_the_saddle": "C–H 1.49 Å", "log10_prefactor": 13.6}, {"step": "CH2NC* → CHNC* + H*", "times": "2", "rev-vdW-DF2": [-0.32, 0.39, 10.1, 10.6, 10.9], "r²SCAN+rVV10": [-0.38, 0.38, 10.1, 10.6, 11.0], "optB88-vdW": [-0.3, 0.44, 9.6, 10.1, 10.6], "RPBE": [-0.4, 0.35, 10.5, 10.9, 11.2], "bonds_at_the_saddle": "C–H 1.51 Å", "log10_prefactor": 14.0}, {"step": "CHNC* → CN* + CH*", "times": "2", "rev-vdW-DF2": [-0.98, 0.66, 6.6, 7.7, 8.6], "r²SCAN+rVV10": [-1.08, 0.63, 6.9, 8.0, 8.8], "optB88-vdW": [-0.92, 0.7, 6.1, 7.3, 8.2], "RPBE": [-0.73, 0.83, 4.8, 6.2, 7.3], "bonds_at_the_saddle": "N–C 1.79 Å", "log10_prefactor": 13.5}, {"step": "CN* → C* + N*", "times": "2", "rev-vdW-DF2": [-0.18, 0.78, 5.0, 6.4, 7.4], "r²SCAN+rVV10": [-0.16, 0.86, 4.1, 5.7, 6.8], "optB88-vdW": [-0.2, 0.79, 5.0, 6.4, 7.4], "RPBE": [-0.17, 0.79, 4.9, 6.3, 7.3], "bonds_at_the_saddle": "C–N 1.98 Å", "log10_prefactor": 13.3}, {"step": "CH* → C* + H*", "times": "2", "rev-vdW-DF2": [0.03, 0.78, 6.3, 7.5, 8.4], "r²SCAN+rVV10": [-0.04, 0.78, 6.2, 7.5, 8.4], "optB88-vdW": [0.02, 0.84, 5.6, 7.0, 7.9], "RPBE": [0.0, 0.78, 6.3, 7.5, 8.4], "bonds_at_the_saddle": "C–H 1.49 Å", "log10_prefactor": 14.4}, {"step": "2 C* → C2*", "times": "2", "rev-vdW-DF2": [-0.78, 1.27, -0.8, 1.6, 3.3], "r²SCAN+rVV10": [-0.82, 1.28, -0.8, 1.6, 3.2], "optB88-vdW": [-0.76, 1.18, 0.2, 2.4, 4.0], "RPBE": [-0.76, 1.16, 0.5, 2.6, 4.2], "bonds_at_the_saddle": "C–C 3.21 Å", "log10_prefactor": 12.8}, {"step": "2 H* → H2*", "times": "7", "rev-vdW-DF2": [0.9, 1.0, 2.9, 4.7, 6.0], "r²SCAN+rVV10": [1.05, 1.12, 1.6, 3.7, 5.1], "optB88-vdW": [0.91, 1.03, 2.6, 4.5, 5.8], "RPBE": [0.9, 1.0, 2.9, 4.7, 6.0], "bonds_at_the_saddle": "H–H 1.21 Å", "log10_prefactor": 13.5}, {"step": "H2* → H2(g)", "times": "7", "rev-vdW-DF2": [0.22, 0.22, 12.4, 12.7, 12.9], "r²SCAN+rVV10": [0.3, 0.3, 11.6, 12.0, 12.3], "optB88-vdW": [0.19, 0.19, 12.8, 13.0, 13.1], "RPBE": [0.03, 0.03, 13.0, 13.1, 13.1], "log10_prefactor": 14.7}, {"step": "2 N* → N2*", "times": "2", "rev-vdW-DF2": [1.75, 1.91, -6.9, -3.4, -0.9], "r²SCAN+rVV10": [1.78, 1.98, -7.8, -4.1, -1.5], "optB88-vdW": [1.78, 1.94, -7.2, -3.7, -1.1], "RPBE": [1.71, 1.89, -6.8, -3.3, -0.8], "bonds_at_the_saddle": "N–N 1.68 Å", "log10_prefactor": 13.3}, {"step": "N2* → N2(g)", "times": "2", "rev-vdW-DF2": [1.41, 1.41, 1.6, 4.1, 5.9], "r²SCAN+rVV10": [1.54, 1.54, 0.1, 2.9, 4.9], "optB88-vdW": [1.26, 1.26, 3.2, 5.4, 7.0], "RPBE": [0.43, 0.43, 12.0, 12.7, 13.1], "log10_prefactor": 16.5}, {"step": "Mo* → Mo(s)", "values": "as above"}]}, "by_thermodynamics": {"about": "Each reactant's most favourable overall reaction by itself or with the film, whatever its rate, among the calculated solids and this network's gases, by rev-vdW-DF2's free energy at 300 °C.", "Mo((CH3)3CN)2(N(CH3)2)2": {"reaction": "31 Mo(s) + Mo((CH3)3CN)2(N(CH3)2)2(g) → 12 Mo2C(s) + 4 Mo2N(s) + 15 H2(g)", "electronic energy, and free energy at 200, 300 and 400 °C with each gas at 1 bar, in eV": {"rev-vdW-DF2": [-6.05, -17.39, -19.0, -20.66], "r²SCAN+rVV10": [-3.87, -15.22, -16.82, -18.49], "optB88-vdW": [-5.37, -16.71, -18.32, -19.98], "RPBE": [-0.88, -12.23, -13.83, -15.5]}, "agreement": "The functionals agree on the sign at 300 °C, where they differ by up to 5.17 eV, or 30% of its mean size."}, "CH3OH": {"reaction": "5/2 Mo(s) + CH3OH(g) → Mo2C(s) + 1/2 MoO2(s) + 2 H2(g)", "electronic energy, and free energy at 200, 300 and 400 °C with each gas at 1 bar, in eV": {"rev-vdW-DF2": [-1.41, -2.13, -2.19, -2.26], "r²SCAN+rVV10": [-1.32, -2.03, -2.09, -2.16], "optB88-vdW": [-1.53, -2.25, -2.31, -2.38], "RPBE": [-0.63, -1.35, -1.41, -1.48]}, "agreement": "The functionals agree on the sign at 300 °C, where they differ by up to 0.90 eV, or 45% of its mean size."}}, "decomposition_in_the_gas": {"method": "Single points in Gaussian bases in our DFT code, on PBE0-D3(BJ) structures, for the single steps that a search with the learned potential OrbMol-v2 found likeliest. Saddles have transition-state theory's rates, and bonds that break without one a ceiling, from rejoining at every collision. The rates are for 10 Pa of the vapour in 100 Pa of N2, and are forward ones alone, so less is lost where the products rejoin. Surfaces, chains and routes of several steps aren't counted, and can be far faster. Against 5 measured rates of silanes' and aluminium alkyls' eliminations at high pressure, the rates were off by a mean factor of 18.1 in ωB97M-V, 19.8 in PBE0-D3(BJ) and 86.0 in r²SCAN-D4. As free-energy barriers, in ωB97M-V, 8 differences between them of over 0.2 eV (0.68 on average) were 29% off, and 100% had the right sign. So ωB97M-V missed our pass mark (tenfold, with differences under 50% off and 85% right in sign). No transition metal's rate was checked, nor the slowing at low pressure. These rates aren't in the simulation.", "Mo((CH3)3CN)2(N(CH3)2)2": {"fastest_at_400_°C": "Mo((CH3)3CN)2(N(CH3)2)2 → Mo(CH3C(CH3)N)((CH3)3CN)(N(CH3)2)2 + CH3", "log10 of a ceiling on the calculated channels' forward rate per second at 200, 300 and 400 °C": {"ωB97M-V": [-6.4, -2.9, 0.1], "PBE0-D3(BJ)": [-5.2, -2.0, 0.5], "r²SCAN-D4": [-5.2, -1.6, 1.5], "ωB97M(2)": [-6.3, -3.0, -0.6]}}, "CH3OH": {"fastest_at_400_°C": "CH3OH → CH3 + OH", "log10 of a ceiling on the calculated channels' forward rate per second at 200, 300 and 400 °C": {"ωB97M-V": [-27.2, -20.1, -15.0], "PBE0-D3(BJ)": [-26.3, -19.3, -14.4], "r²SCAN-D4": [-24.5, -17.9, -13.2], "ωB97M(2)": [-27.5, -20.3, -15.2], "CCSD(T)": [-26.8, -19.7, -14.8]}}}}, "simulated_growth": {"about": "Simulated every 25 °C. Growth is the metal's atoms a nm² in the last cycle, and counts from 0.15. It's unlimited, as in chemical vapour deposition, if it's over 30 or if a dose of the precursor by itself still deposits over a quarter as much after 200 to 1,900 s of it, on the shared steps, which lack any traps or routes that this cycle's add. That deposit may then still be changing, by tenfold or more. What one reactant deposits otherwise is named at about that share, and etching is a net loss of the metal. Such rates assume an endless supply of gas. Self-limited growth needn't be saturated, since the cycle may clear the residues that stop a reactant by itself. A window is where growth is self-limited, the metal's share of the deposit is within 9 at.% of the film's, the precursor doesn't go on depositing with its residues, and no foreign solid is named. One is named only if it's favoured at the end of every dose (in unlimited growth, of the precursor's), among the elements and the incomplete set of compounds, nearly all binary, that were calculated. The face also has to hold over one atom a nm² of each of its foreign elements, even if only in whole ligands, so a solid may be favoured within a window too. Of several, the one that gains most for each of its atoms is named, though another may be more stable. All four functionals put every checked deposition from a halide, a carbonyl or RuO4 too far uphill, by about half of its enthalpy's mean size, so a lack of growth, or etching, may be false even where they agree.", "doubt": "The precursor's carbon has no sink in the model's main runs, so any that stays shuts the face, and limits the growth by assumption. A lack of deposition by the precursor alone, or a window's upper end, is therefore no sign that it's stable. In the other limit, if its carbon can also become graphite with no barrier, which may be too easy, the precursor alone first goes on depositing at 225 °C in rev-vdW-DF2. Only bare C atoms and chains become graphite, so any other fragments can jam the face, and delay that by over 100 K.", "rev-vdW-DF2": {"outcomes": {"50 to 550 °C": "no growth of Mo, with solid C favoured", "575 to 650 °C": "no growth of Mo, with solid MoC favoured"}, "°C": [100, 150, 200, 250, 300, 350, 400], "Mo in a cycle": [0, 0, 0, 0, 0, 0, 0], "Mo from the precursor alone, with no sink for its carbon": [0, 0.0072, 0, 0.026, 0, 0, 0], "Mo from the precursor alone, if its residues can form solids, and its carbon graphite, with no barrier": [0.0074, 0.011, 0.027, 0.59, 4.0, 18, 35], "C left in broken ligands by its first dose": [7.8, 7.4, 5.5, 5.7, 6.4, 9.6, 11], "at_400_°C_where_the_cycles_give_no_growth": {"left_on_each_nm2": {"C2*": 6.0, "Mo*": 0.97, "O*": 0.7}}}, "r²SCAN+rVV10": {"outcomes": {"50 to 625 °C": "no growth of Mo, with solid C favoured", "650 °C": "no growth of Mo, with solid MoC favoured"}, "°C": [100, 150, 200, 250, 300, 350, 400], "Mo in a cycle": [0, 0, 0, 0, 0, 0, 0], "Mo from the precursor alone, with no sink for its carbon": [0, 0.024, 0, 0.0097, 0.0096, 0, 0], "Mo from the precursor alone, if its residues can form solids, and its carbon graphite, with no barrier": [0, 0.021, 0.0061, 0.26, 2.3, 14, 58], "C left in broken ligands by its first dose": [7.9, 7.5, 4.6, 6.4, 6.5, 8.3, 11], "at_400_°C_where_the_cycles_give_no_growth": {"left_on_each_nm2": {"C2*": 6.0, "O*": 1.1, "Mo*": 0.56}}}, "optB88-vdW": {"outcomes": {"50 to 525 °C": "no growth of Mo, with solid C favoured", "550 to 650 °C": "no growth of Mo, with solid MoC favoured"}, "°C": [100, 150, 200, 250, 300, 350, 400], "Mo in a cycle": [0, 0, 0, 0, 0, 0, 0], "Mo from the precursor alone, with no sink for its carbon": [0, 0.025, 0, 0.029, 0.012, 0, 0], "Mo from the precursor alone, if its residues can form solids, and its carbon graphite, with no barrier": [0, 0.023, 0.012, 0.24, 1.6, 9.3, 45], "C left in broken ligands by its first dose": [7.7, 7.3, 4.6, 5.6, 6.2, 8.5, 11], "at_400_°C_where_the_cycles_give_no_growth": {"left_on_each_nm2": {"C2*": 6.4, "O*": 2.4, "Mo*": 1.2}}}, "RPBE": {"outcomes": {"50 to 650 °C": "no growth of Mo, with solid Mo2C favoured"}, "°C": [100, 150, 200, 250, 300, 350, 400], "Mo in a cycle": [0, 0, 0, 0, 0, 0, 0], "Mo from the precursor alone, with no sink for its carbon": [0, 0, 0, 0, 0, 0, 0], "Mo from the precursor alone, if its residues can form solids, and its carbon graphite, with no barrier": [0, 0, 0, 0, 0, 0, 0], "C left in broken ligands by its first dose": [0.16, 0.043, 0.011, 0, 0, 0, 0], "at_400_°C_where_the_cycles_give_no_growth": {"left_on_each_nm2": {"O*": 8.2, "C2*": 5.5, "Mo*": 1.9, "C*": 0.41}, "most_limiting_step": "The face is still slowly filling with C, of which the doses remove less than they bring."}}, "rev-vdW-DF2, if every adsorbate crowds every other": {"50 to 75 °C": "no growth of Mo, with solid C favoured", "100 to 200 °C": "no growth of Mo, with solid MoC favoured", "225 to 250 °C": "no growth of Mo, with solid MoC favoured; the precursor by itself deposits more if its residues can form MoN", "275 °C": "no growth of Mo, with solid MoC favoured; the precursor by itself deposits more if its residues can form Mo2C", "300 to 400 °C": "no growth of Mo, with solid MoC favoured", "425 to 575 °C": "no growth of Mo, with solid MoC favoured; the precursor by itself deposits more if its residues can form MoC", "600 °C": "no growth of Mo, with solid Mo2C favoured; the precursor by itself deposits more if its residues can form MoC", "625 °C": "no growth of Mo, with solid MoC favoured; the precursor by itself deposits more if its residues can form MoC", "650 °C": "no growth of Mo, with solid Mo2C favoured; the precursor by itself deposits more if its residues can form MoC"}}, "one_simulated_cycle": {"about": "Cycle 100 of rev-vdW-DF2's simulation at 400 °C, on each nm². Only the largest amounts are given.", "doses": [{"dose": "Mo((CH3)3CN)2(N(CH3)2)2", "gases_given_off_less_taken_up": {}, "left_after_its_purge": {"C2*": 6.0, "Mo*": 0.97, "O*": 0.7}}, {"dose": "CH3OH", "gases_given_off_less_taken_up": {"H2(g)": 0.66, "CH3OH(g)": -0.66, "HCHO(g)": 0.65}, "left_after_its_purge": {"C2*": 6.0, "Mo*": 0.97, "O*": 0.7}}]}, "simulated_window_up_to_400_°C": {"rev-vdW-DF2": "none", "r²SCAN+rVV10": "none", "optB88-vdW": "none", "RPBE": "none", "agreement": "No functional has one.", "rev-vdW-DF2, if every adsorbate crowds every other": "none"}}